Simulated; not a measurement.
{"formula": "Cs2AuBr5", "space_group": "I4mm", "property": "refractive index and optical absorption", "method": {"name": "r²SCAN+rVV10 by independent particles, moved to HSE06's gap, without excitons, local fields, phonons or spin–orbit coupling", "program": "dft", "known_error": "In our tests on 54 crystals with direct gaps over 1.2 eV, it missed the refractive index measured below the gap by 3% on average, while Abbe numbers were about a quarter too high, and absorption near the edge was often only half the measured."}, "notes": ["If p, d or f levels of Au form a band edge, spin–orbit coupling mixes them, which can brighten a weak or forbidden transition, though not one that parity forbids.", "The onsets share the error of HSE06's gap. In our one test on a compound with trivalent Cu, Ag or Au, the mixed-valent AgO, HSE06's gap was a few tenths of an eV narrower than the measured one, though it often overstates other metals' gaps between d levels.", "Coordinates of k are in the reciprocal axes of the conventional cell."], "caution": "Some of these results are doubtful; see the notes after them.", "structure": {"cell": {"a": 7.593, "c": 10.306}, "sites": [["Cs", "4b", 0, 0.5, 0], ["Au", "2a", 0, 0, 0.2349], ["Br", "2a", 0, 0, 0.9361], ["Br", "8c", 0.2304, 0.2304, 0.2535]], "relaxed_in": "r²SCAN+rVV10", "starting_structure": "a calculated one from the Alexandria database"}, "values": {"refractive_index_at_long_wavelengths": 2.32, "electronic_permittivity": 5.36, "refractive_index_at_589_nm": 1.95, "refractive_index_at_589_nm_by_polarisation": {"across c": 2.1, "along c": 2.02}, "birefringence_at_long_wavelengths": 0.599, "birefringence_at_589_nm": 0.082, "abbe_number": null, "onset_of_direct_absorption_at_1_per_μm_eV": 1.76, "onset_above_band_gap_eV": 0.24, "onset_of_direct_absorption_at_10_per_μm_eV": 1.76, "direct_absorption_at_589_nm_per_μm": 42, "efficiency_of_an_ideal_solar_cell_0.5_μm_thick_by_direct_absorption_percent": 23.1}, "ground_state": {"method": "r²SCAN+rVV10", "program": "dft", "energy_above_hull_meV_per_atom": 18, "magnetic_order": "none"}, "notes_on_the_results": {"notes": ["Every transition is moved up by 0.54 eV, which makes the least direct gap 1.76 eV, as in HSE06. The band gap in HSE06 is 1.52 eV, and without phonons nothing is absorbed between the two.", "The transition across r²SCAN+rVV10's least direct gap, at a point near k = (0.21, 0.21, 0), is weak: its Kane energy 2|p|²/m is 0.24 eV, as a mean over polarisations (0.31 across c and 0.12 along c). The first transition at that point whose mean Kane energy is 1 eV or more lies 2.93 eV higher. But absorption is strong just above that gap, so the transition across the least direct gap doesn't describe the edge.", "Up to 9 eV, the mean ε₂, smoothed by 0.1 eV, has 5 peaks, of which the lowest in energy and the most prominent are 11 at 1.9 eV, 2.6 at 3.0 eV, 3.9 at 4.7 eV and 5.0 at 8.5 eV.", "Light of 589 nm lies above the direct gap, so the index there is the real part of a complex one, which we haven't tested and which can change fast with the wavelength. The mean index doesn't rise from 656 nm to 486, where it is 2.92 and 0.81, so it has no Abbe number.", "Sunlight (AM1.5G) offers 28.3 mA/cm² above the band gap of 1.52 eV, of which a film 500 nm thick on a mirror, with no reflection at its front, absorbs 20.6 by direct transitions. With only the radiative loss of a perfect absorber with that gap, a film's efficiency would be 23.1%.", "Spin–orbit coupling, which is left out, narrows the least direct gap by 0.10 eV, and may move the onsets by as much.", "In hindsight, the test on AgO probably shows no error of HSE06's.", "The remaining notes are on the crystal's structure and ground state.", "The crystal's relaxation moved far from the starting structure.", "In our tests on compounds of Rh, Ir, Pd, Pt or Au with oxygen or a halogen, so narrow a gap in r²SCAN+rVV10 was typically 45 to 65% narrower than HSE06's, which may itself be too wide."]}, "run_times": {"this_property": ["HSE06 single point with band energies (8 atoms, 75 k-points, bands at 4 k-points): 27 s on 16 vCPUs (AMD EPYC).", "r²SCAN+rVV10 single point with independent-particle optics (8 atoms, 75 k-points, 87 bands, k·p interpolation between the k-points): 33 s on 4 vCPUs (Intel Xeon).", "r²SCAN+rVV10 single point with independent-particle optics (8 atoms, 75 k-points, 1 k-point for the optics, 15 empty bands): 24 s on 4 vCPUs (Intel Xeon).", "Together these used 11 vCPU-minutes."]}}